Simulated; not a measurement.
{"material": "Hf₅Si₃ on AlGaN₂(0001)", "family": "contacts to nitride semiconductors", "design": {"semiconductor": "AlGaN2", "face": "(0001)", "contact": "Hf5Si3"}, "name": "Hf₅Si₃ on AlGaN₂(0001)", "semiconductor": "AlGaN2", "semiconductor_face": "(0001)", "contact": "Hf5Si3", "contact_structure": "Mn₅Si₃ type", "contact_space_group": "P6_3/mcm", "spin": "none, so any magnetic order is left out", "terminating_element": null, "segregated_element": null, "method": "Periodic cells of alternating semiconductor and contact, each with two interfaces and its own orientation of the contact, which takes the strain. The learned potential PET-MAD chose each cell's endings and arrangement. Our DFT code then relaxed all but the semiconductor's middle in r²SCAN (PAW, 480 eV). A barrier joins r²SCAN's Fermi level to the bulk's HSE06 band edges through the electrostatic potential in that middle, with spin–orbit coupling in the valence edge. It is the named face's, and the interface energy is the mean of that face's and the opposite one's. The interface energy is against the bulk semiconductor and the strained contact, whose strain energy is the learned potential's, at the chemical potentials given, which are in the middle of any range that is left free, and against the pure element for any added atoms. That with no reservoir has each cell at the potentials that favour it least, of those that the two crystals allow with the difference between the two mixed elements held as given. A relaxation has settled once its forces are under 0.12 eV/Å and the next step promises under 0.03 eV, or once they are under 0.35 eV/Å and two steps have gained under 0.03 eV.", "check_against_measurements": {"summary": "This method failed its comparison with measurements on such contacts. Against published electron barriers of 13 contacts on GaN and AlN, it was 1.16 eV off (root mean square), though studies of n-type and p-type layers differ by more than that among themselves. Within one study, the difference between two contacts was 1.00 eV off, which is worse than the 0.42 eV of predicting none. AlGaN₂, BN, most compounds and interface energies are unchecked. That comparison came before the search was made to favour stoichiometric faces, and a rerun of most of its cases was still worse than predicting none. The calculated gaps of GaN and AlN are 3.15 and 5.61 eV, against a measured 3.43 (Liu et al., MRS Proceedings) and 6.02 (Physical Review B 82, 075208, 2010). So these values are this method's, and aren't known to be a real contact's.", "properties": {}}, "notes": ["with one cell, the barrier is that of the arrangement found, and another search could give a different one", "across this face the ordered alloy is a stack of pure planes, and each face is tried with only three of its four endings, so which parent compound's layer the contact meets, and a surplus of up to a plane, needn't be a preference", "on this polar face the barrier is rough, as the potential's slope in the semiconductor's middle is followed in a straight line to the face", "every interface is clean and at 0 K; the search lets the outer 3 to 4 Å of each crystal mix, which for a reactive metal can take up most or all of the contact, as that may be only 11 Å thick", "the search is short and can miss the lowest arrangement, and the barriers have no image lowering or band bending", "the k-mesh is shifted to leave out the zone's centre, so states at a band's very edge aren't sampled; a negative barrier means that the Fermi level lies in the band, and its size is rough", "VASP supplied the band edges' small steps from the k-mesh to the true extrema, and the spin–orbit shift", "the two mixed elements' chemical potentials differ as the energies of formation of AlN and GaN do, or as nearly as the contact allows", "in choosing the cells, any more or less N than a stoichiometric face has was priced at whichever end of the semiconductor's range of chemical potentials favours it least", "AlGaN₂ is an ordered crystal, which stands for the alloy with equal parts", "the search could add or remove outer atoms, so the element that meets the contact needn't be the one that usually ends this face"], "caution": "Some of these results are doubtful; see the notes after them.", "electron_barrier_eV": 0.73, "hole_barrier_eV": 3.46, "hse06_band_gap_eV": 4.18, "interface_energy_J_per_m2": 0.4, "interface_energy_with_no_reservoir_J_per_m2": 1.06, "values_are": "means over the cells", "cells_without_a_result": 0, "barrier_standard_error_eV": 0.27, "barrier_standard_error_is": "from the 0.27 eV by which such a contact's cells usually scatter", "chemical_potentials_against_the_elements_eV": {"Al": -2.6, "Ga": -0.65, "N": -0.65, "Hf": -0.63, "Si": -1.05}, "cells": [{"contact_face": "(0001)", "contact_strains_percent": [5.9, 5.9], "area_angstrom2": 60.0, "formula": "Al28Ga28Hf34N63Si20", "electron_barrier_eV": 0.73, "hole_barrier_eV": 3.46, "interface_energy_J_per_m2": 0.4, "rough_electron_barrier_at_the_opposite_face_eV": 1.47, "k_mesh": [4, 4, 1], "largest_force_eV_per_angstrom": 0.106, "relaxation_settled": true, "thickest_mixed_layer_angstrom": 1.3, "contact_atoms": 54, "contact_atoms_over_3.6_angstrom_from_the_semiconductors": 35, "structure_from_the_learned_potential": {"lattice_angstrom": [[-1.573, 8.172, 0.0], [-6.291, -5.448, 0.0], [-0.447, 3.534, 39.225]], "species": ["Hf", "Hf", "Si", "Hf", "Si", "Si", "N", "Hf", "Hf", "Si", "Hf", "Hf", "Hf", "Si", "Si", "N", "N", "N", "N", "N", "N", "Ga", "Ga", "Ga", "Ga", "Ga", "Ga", "Ga", "N", "N", "N", "N", "N", "N", "N", "Al", "Al", "Al", "Al", "Al", "Al", "Al", "N", "N", "N", "N", "N", "N", "N", "Ga", "Ga", "Ga", "Ga", "Ga", "Ga", "Ga", "N", "N", "N", "N", "N", "N", "N", "Al", "Al", "Al", "Al", "Al", "Al", "Al", "N", "N", "N", "N", "N", "N", "N", "Ga", "Ga", "Ga", "Ga", "Ga", "Ga", "Ga", "N", "N", "N", "N", "N", "N", "N", "Al", "Al", "Al", "Al", "Al", "Al", "Al", "N", "N", "N", "N", "N", "N", "N", "Ga", "Ga", "Ga", "Ga", "Ga", "Ga", "Ga", "Al", "Al", "Al", "N", "N", "N", "N", "N", "N", "N", "Al", "Al", "Al", "Al", "Hf", "N", "N", "N", "N", "N", "N", "N", "Si", "Si", "Hf", "Hf", "Hf", "Hf", "Hf", "Si", "Hf", "Si", "Hf", "Si", "Hf", "Hf", "Hf", "Si", "Hf", "Si", "Si", "Hf", "Hf", "Hf", "Hf", "Si", "Si", "Hf", "Si", "Hf", "Hf", "Hf", "Hf", "Si", "Hf", "Si", "Si", "Hf", "Hf", "Hf", "Hf"], "cartesian_positions_angstrom": [[-5.854, -3.688, -15.115], [-1.8, 4.379, -15.046], [-4.645, 5.33, -15.046], [-4.673, -0.451, -15.035], [-2.438, 1.541, -15.034], [-6.809, 1.534, -15.028], [-6.236, -1.718, -13.714], [-1.486, -0.837, -13.654], [-4.645, 2.77, -13.009], [-7.287, 3.15, -12.566], [-4.439, -2.498, -12.571], [-6.566, 0.212, -12.563], [-1.41, 2.406, -12.554], [-3.49, 0.34, -12.338], [-3.153, 4.999, -12.334], [-4.73, 2.744, -10.618], [-3.165, 0.018, -10.53], [-3.088, 5.409, -10.52], [-6.321, 0.048, -10.501], [-4.695, -2.663, -10.497], [-1.524, 2.678, -10.482], [-1.489, -0.873, -9.908], [-6.37, 1.939, -9.888], [-6.234, -3.764, -9.877], [-3.188, 1.854, -9.852], [-4.706, 4.52, -9.851], [-1.541, 4.501, -9.795], [-4.735, -0.862, -9.792], [-1.581, -0.914, -7.929], [-6.282, -3.645, -7.915], [-3.149, 1.817, -7.908], [-4.715, 4.539, -7.909], [-6.291, 1.823, -7.913], [-1.568, 4.536, -7.879], [-4.722, -0.898, -7.878], [-1.567, 2.712, -7.318], [-4.718, -2.728, -7.318], [-3.149, 5.447, -7.314], [-3.14, 0.004, -7.313], [-1.575, 8.165, -7.314], [-4.72, 2.724, -7.311], [-6.293, 0.015, -7.303], [-4.721, -2.725, -5.436], [-6.293, 0.006, -5.426], [-3.143, 0.001, -5.433], [-4.72, 2.725, -5.432], [-0.004, -0.002, -5.435], [-1.572, 2.721, -5.436], [-3.148, 5.45, -5.434], [-6.291, -3.633, -4.758], [-1.574, 4.539, -4.76], [-4.718, -0.907, -4.76], [-6.292, 1.82, -4.755], [-1.574, -0.908, -4.755], [-3.145, 1.817, -4.758], [-4.72, 4.542, -4.759], [-6.291, -3.632, -2.798], [-1.573, 4.54, -2.798], [-4.718, -0.908, -2.798], [-6.291, 1.816, -2.798], [-1.573, -0.908, -2.798], [-3.145, 1.816, -2.798], [-4.718, 4.54, -2.798], [-4.718, -2.724, -2.226], [-6.291, 0.0, -2.226], [-3.145, 0.0, -2.226], [-4.718, 2.724, -2.226], [0.0, 0.0, -2.226], [-1.573, 2.724, -2.226], [-3.145, 5.448, -2.226], [-4.718, -2.724, -0.334], [-6.291, 0.0, -0.334], [-3.145, 0.0, -0.334], [-4.718, 2.724, -0.334], [0.0, 0.0, -0.334], [-1.573, 2.724, -0.334], [-3.145, 5.448, -0.334], [-6.291, -3.632, 0.334], [-1.573, 4.54, 0.334], [-4.718, -0.908, 0.334], [-6.291, 1.816, 0.334], [-1.573, -0.908, 0.334], [-3.145, 1.816, 0.334], [-4.718, 4.54, 0.334], [-6.291, -3.632, 2.3], [-1.573, 4.54, 2.3], [-4.718, -0.908, 2.3], [-6.291, 1.816, 2.3], [-1.573, -0.908, 2.3], [-3.145, 1.816, 2.3], [-4.718, 4.54, 2.3], [-4.718, -2.724, 2.872], [-6.291, 0.0, 2.872], [-3.145, 0.0, 2.872], [-4.718, 2.724, 2.872], [0.0, 0.0, 2.872], [-1.573, 2.724, 2.872], [-3.145, 5.448, 2.872], [-4.759, -2.712, 4.98], [-6.268, 0.028, 4.774], [-3.13, 0.06, 4.779], [-4.74, 2.687, 4.78], [0.015, -0.033, 4.768], [-1.602, 2.708, 4.744], [-3.117, 5.431, 4.971], [-6.422, -3.711, 5.389], [-1.437, 4.462, 5.39], [-4.686, -0.79, 5.394], [-6.301, 1.814, 5.496], [-1.582, -0.831, 5.381], [-3.156, 1.874, 5.474], [-4.732, 4.462, 5.31], [-3.112, 0.172, 7.916], [-4.827, -2.737, 7.184], [-3.061, 5.411, 7.196], [-6.372, -3.678, 7.382], [-1.502, 4.486, 7.384], [-3.149, 1.943, 7.444], [-6.28, 1.819, 7.452], [-4.66, -0.888, 7.43], [-1.609, -0.916, 7.4], [-4.736, 4.594, 7.487], [-6.288, -0.01, 8.027], [-1.58, 8.142, 8.034], [-1.55, 2.73, 8.176], [-4.738, 2.748, 8.137], [-3.211, -2.09, 9.407], [-6.368, -0.165, 9.856], [-0.103, -0.05, 9.87], [-4.735, 2.696, 10.005], [-1.464, 2.562, 10.105], [-3.002, -0.012, 9.828], [-4.905, -2.555, 10.396], [-3.375, 5.318, 10.544], [-1.503, 0.697, 10.712], [-6.428, -1.694, 10.837], [-4.761, 0.786, 10.86], [-6.394, 3.596, 11.006], [-1.642, 6.283, 11.127], [-3.084, 3.454, 11.432], [-3.324, -1.94, 12.173], [-3.674, 0.669, 13.458], [-6.251, -0.468, 13.52], [-5.611, -3.232, 13.566], [-0.889, -0.14, 13.527], [-2.778, 5.206, 13.625], [-5.194, 3.05, 13.746], [-2.003, 2.684, 14.64], [-3.495, -1.871, 14.887], [-1.832, 0.124, 16.191], [-1.947, 5.837, 16.201], [-4.185, 3.878, 16.235], [-6.054, -1.426, 16.185], [-4.613, 1.034, 16.194], [-5.491, -4.281, 16.231], [-3.506, -1.852, 17.551], [-1.925, 2.673, 17.494], [-5.689, -3.222, 18.894], [-2.799, 5.1, 18.873], [-0.795, -0.253, 18.88], [-3.594, 0.723, 18.88], [-6.247, -0.31, 18.871], [-5.047, 3.165, 18.888], [-1.935, 2.684, 20.211], [-3.496, -1.856, 20.239], [-1.835, 0.1, 21.556], [-1.981, 5.828, 21.554], [-4.221, 3.904, 21.562], [-6.019, -1.402, 21.543], [-4.625, 1.081, 21.556], [-5.479, -4.304, 21.569], [-3.49, -1.839, 23.005], [-1.938, 2.692, 22.86]]}, "structure_relaxed_in_r2scan": {"lattice_angstrom": [[-1.573, 8.172, 0.0], [-6.291, -5.448, 0.0], [-0.537, 3.449, 39.285]], "species": ["Hf", "Hf", "Si", "Hf", "Si", "Si", "N", "Hf", "Hf", "Si", "Hf", "Hf", "Hf", "Si", "Si", "N", "N", "N", "N", "N", "N", "Ga", "Ga", "Ga", "Ga", "Ga", "Ga", "Ga", "N", "N", "N", "N", "N", "N", "N", "Al", "Al", "Al", "Al", "Al", "Al", "Al", "N", "N", "N", "N", "N", "N", "N", "Ga", "Ga", "Ga", "Ga", "Ga", "Ga", "Ga", "N", "N", "N", "N", "N", "N", "N", "Al", "Al", "Al", "Al", "Al", "Al", "Al", "N", "N", "N", "N", "N", "N", "N", "Ga", "Ga", "Ga", "Ga", "Ga", "Ga", "Ga", "N", "N", "N", "N", "N", "N", "N", "Al", "Al", "Al", "Al", "Al", "Al", "Al", "N", "N", "N", "N", "N", "N", "N", "Ga", "Ga", "Ga", "Ga", "Ga", "Ga", "Ga", "Al", "Al", "Al", "N", "N", "N", "N", "N", "N", "N", "Al", "Al", "Al", "Al", "Hf", "N", "N", "N", "N", "N", "N", "N", "Si", "Si", "Hf", "Hf", "Hf", "Hf", "Hf", "Si", "Hf", "Si", "Hf", "Si", "Hf", "Hf", "Hf", "Si", "Hf", "Si", "Si", "Hf", "Hf", "Hf", "Hf", "Si", "Si", "Hf", "Si", "Hf", "Hf", "Hf", "Hf", "Si", "Hf", "Si", "Si", "Hf", "Hf", "Hf", "Hf"], "cartesian_positions_angstrom": [[-5.91, -3.768, -15.188], [-1.88, 4.374, -15.026], [-4.697, 5.31, -15.057], [-4.699, -0.424, -15.011], [-2.473, 1.536, -15.063], [-6.87, 1.53, -15.043], [-6.287, -1.708, -13.647], [-1.537, -0.865, -13.711], [-4.639, 2.765, -13.094], [-7.306, 3.101, -12.63], [-4.506, -2.557, -12.58], [-6.626, 0.261, -12.568], [-1.392, 2.324, -12.586], [-3.448, 0.367, -12.347], [-3.272, 5.053, -12.342], [-4.745, 2.747, -10.536], [-3.166, 0.023, -10.519], [-3.09, 5.404, -10.509], [-6.326, 0.046, -10.497], [-4.691, -2.661, -10.461], [-1.532, 2.664, -10.492], [-1.495, -0.878, -9.919], [-6.363, 1.932, -9.868], [-6.229, -3.783, -9.921], [-3.194, 1.859, -9.852], [-4.712, 4.524, -9.841], [-1.543, 4.483, -9.81], [-4.734, -0.86, -9.8], [-1.579, -0.912, -7.92], [-6.278, -3.641, -7.901], [-3.143, 1.82, -7.885], [-4.712, 4.544, -7.878], [-6.29, 1.819, -7.878], [-1.564, 4.532, -7.872], [-4.724, -0.894, -7.865], [-1.559, 2.709, -7.321], [-4.719, -2.726, -7.321], [-3.144, 5.449, -7.318], [-3.139, 0.006, -7.317], [-1.574, 8.172, -7.326], [-4.717, 2.726, -7.312], [-6.293, 0.012, -7.301], [-4.717, -2.723, -5.424], [-6.291, 0.002, -5.413], [-3.141, -0.0, -5.424], [-4.716, 2.725, -5.418], [-0.003, -0.001, -5.426], [-1.569, 2.722, -5.424], [-3.142, 5.45, -5.425], [-6.289, -3.634, -4.763], [-1.572, 4.537, -4.762], [-4.716, -0.908, -4.762], [-6.292, 1.82, -4.761], [-1.571, -0.908, -4.76], [-3.143, 1.816, -4.762], [-4.717, 4.542, -4.763], [-6.291, -3.632, -2.798], [-1.573, 4.54, -2.798], [-4.718, -0.908, -2.798], [-6.291, 1.816, -2.798], [-1.573, -0.908, -2.798], [-3.145, 1.816, -2.798], [-4.718, 4.54, -2.798], [-4.718, -2.724, -2.226], [-6.291, 0.0, -2.226], [-3.145, 0.0, -2.226], [-4.718, 2.724, -2.226], [0.0, 0.0, -2.226], [-1.573, 2.724, -2.226], [-3.145, 5.448, -2.226], [-4.718, -2.724, -0.334], [-6.291, 0.0, -0.334], [-3.145, 0.0, -0.334], [-4.718, 2.724, -0.334], [0.0, 0.0, -0.334], [-1.573, 2.724, -0.334], [-3.145, 5.448, -0.334], [-6.291, -3.632, 0.334], [-1.573, 4.54, 0.334], [-4.718, -0.908, 0.334], [-6.291, 1.816, 0.334], [-1.573, -0.908, 0.334], [-3.145, 1.816, 0.334], [-4.718, 4.54, 0.334], [-6.291, -3.632, 2.3], [-1.573, 4.54, 2.3], [-4.718, -0.908, 2.3], [-6.291, 1.816, 2.3], [-1.573, -0.908, 2.3], [-3.145, 1.816, 2.3], [-4.718, 4.54, 2.3], [-4.718, -2.724, 2.872], [-6.291, 0.0, 2.872], [-3.145, 0.0, 2.872], [-4.718, 2.724, 2.872], [0.0, 0.0, 2.872], [-1.573, 2.724, 2.872], [-3.145, 5.448, 2.872], [-4.704, -2.708, 4.78], [-6.262, 0.018, 4.77], [-3.118, 0.028, 4.778], [-4.705, 2.744, 4.771], [0.025, 0.006, 4.769], [-1.547, 2.735, 4.75], [-3.121, 5.445, 4.779], [-6.285, -3.626, 5.423], [-1.527, 4.536, 5.421], [-4.687, -0.886, 5.425], [-6.264, 1.83, 5.444], [-1.546, -0.904, 5.412], [-3.119, 1.865, 5.421], [-4.706, 4.554, 5.439], [-3.062, 0.13, 7.876], [-4.753, -2.7, 7.916], [-3.031, 5.408, 7.9], [-6.286, -3.63, 7.384], [-1.47, 4.526, 7.379], [-3.093, 1.926, 7.379], [-6.242, 1.843, 7.415], [-4.642, -0.861, 7.407], [-1.526, -0.909, 7.381], [-4.7, 4.582, 7.431], [-6.228, 0.031, 7.986], [-1.538, 8.178, 7.966], [-1.51, 2.748, 8.077], [-4.679, 2.762, 8.028], [-3.005, -1.724, 10.026], [-6.228, -0.05, 9.86], [-0.076, 0.017, 9.848], [-4.685, 2.76, 9.922], [-1.357, 2.682, 10.057], [-2.925, 0.342, 9.77], [-4.912, -2.622, 9.858], [-2.906, 5.262, 9.805], [-1.459, 0.881, 10.664], [-6.236, -1.651, 10.688], [-4.63, 0.812, 11.028], [-6.286, 3.678, 10.836], [-1.574, 6.36, 10.987], [-3.107, 3.616, 11.083], [-3.769, -2.029, 12.471], [-3.882, 0.491, 13.679], [-6.449, -0.581, 13.494], [-5.894, -3.386, 13.544], [-1.198, -0.215, 13.406], [-2.941, 5.125, 13.458], [-5.409, 2.93, 13.676], [-2.227, 2.6, 14.595], [-3.736, -2.06, 14.978], [-2.035, 0.013, 16.174], [-2.151, 5.711, 16.183], [-4.379, 3.724, 16.233], [-6.279, -1.554, 16.17], [-4.844, 0.938, 16.247], [-5.671, -4.462, 16.239], [-3.69, -1.978, 17.592], [-2.102, 2.555, 17.484], [-5.851, -3.351, 18.894], [-2.953, 5.0, 18.87], [-0.964, -0.363, 18.891], [-3.76, 0.602, 18.894], [-6.423, -0.443, 18.88], [-5.195, 3.063, 18.917], [-2.093, 2.58, 20.21], [-3.655, -1.981, 20.269], [-1.99, -0.006, 21.596], [-2.135, 5.722, 21.56], [-4.375, 3.788, 21.599], [-6.174, -1.485, 21.534], [-4.781, 0.982, 21.569], [-5.628, -4.402, 21.582], [-3.642, -1.959, 23.034], [-2.066, 2.602, 22.867]]}}], "notes_on_the_results": {"notes": ["in cell 1 the two interfaces together hold much more N than the semiconductor's formula gives, as the search could add and remove atoms; a real contact with less N to draw on could have another barrier", "the search could add or remove atoms at the chemical potentials given, as if from a reservoir, and the interface energy includes what that gained; had the two crystals been their only source, with pure elements left over or the alloy's proportions shifted, the same cells would give 1.06 J/m², or less if those elements reacted in turn"]}, "run_times": ["structure search with the learned potential PET-MAD (173 atoms): 782 s on 16 vCPUs (AMD EPYC).", "r²SCAN relaxation in our DFT code (173 atoms): 996 s on 16 vCPUs (Intel Xeon).", "r²SCAN single point in our DFT code (173 atoms): 1,857 s on 16 vCPUs (Intel Xeon)."]}